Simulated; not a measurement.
{"formula": "Sr3GeS4", "space_group": "Pmn2_1", "property": "refractive index and optical absorption", "method": {"name": "r²SCAN+rVV10 by independent particles, moved to HSE06's gap, without excitons, local fields, phonons or spin–orbit coupling", "program": "dft", "known_error": "In our tests on 54 crystals with direct gaps over 1.2 eV, it missed the refractive index measured below the gap by 3% on average, while Abbe numbers were about a quarter too high, and absorption near the edge was often only half the measured."}, "notes": ["The onsets share the error of HSE06's gap. In our tests on 150 semiconductors to which it gave 1 to 4 eV, HSE06 missed the measured gap by 0.3 eV on average, and was up to about 1 eV too narrow in ionic ones.", "Coordinates of k are in the reciprocal axes of the conventional cell.", "The remaining notes are on the crystal's structure and ground state.", "The gap in r²SCAN+rVV10 is typically 20 to 30% too narrow, by our tests."], "structure": {"cell": {"a": 11.847, "b": 5.963, "c": 5.966}, "sites": [["Sr", "2a", 0, 0.2444, 0], ["Sr", "4b", 0.2499, 0.249, 0.4967], ["Ge", "2a", 0, 0.7767, 0.4672], ["S", "2a", 0, 0.1764, 0.4975], ["S", "2a", 0, 0.7471, 0.068], ["S", "4b", 0.2487, 0.7496, 0.4949]], "relaxed_in": "r²SCAN+rVV10", "starting_structure": "a calculated one from the Alexandria database"}, "values": {"refractive_index_at_long_wavelengths": 2.32, "electronic_permittivity": 5.38, "refractive_index_at_589_nm": 2.48, "refractive_index_at_589_nm_by_polarisation": {"along a": 2.51, "along b": 2.47, "along c": 2.46}, "birefringence_at_long_wavelengths": 0.046, "birefringence_at_589_nm": 0.043, "abbe_number": 9.1, "onset_of_direct_absorption_at_1_per_μm_eV": 2.78, "onset_above_band_gap_eV": 0.01, "onset_of_direct_absorption_at_10_per_μm_eV": 3.39, "direct_absorption_at_589_nm_per_μm": 0, "efficiency_of_an_ideal_solar_cell_0.5_μm_thick_by_direct_absorption_percent": 7.3}, "ground_state": {"method": "r²SCAN+rVV10", "program": "dft", "energy_above_hull_meV_per_atom": 56, "magnetic_order": "none"}, "notes_on_the_results": {"notes": ["Every transition is moved up by 0.44 eV, which makes the least direct gap 2.77 eV, as in HSE06. That is also its band gap.", "The transition across r²SCAN+rVV10's least direct gap, at the zone-boundary point k = (0.5, 0.5, 0.5), is allowed: its Kane energy 2|p|²/m is 2.34 eV, as a mean over polarisations (0.16 along a, 3.5 along b and 3.3 along c). Several states lie at each end, and the Kane energy is summed over those at one end.", "Some polarisation reaches 1 per μm at 2.77 eV, and at 3.28 eV all of them do, a spread of 0.51 eV. By axis, it is first reached at 3.28 eV along a, 2.77 eV along b and 2.77 eV along c.", "Up to 10 eV, the mean ε₂, smoothed, has a peak of 8.5 at 5.2 eV.", "Sunlight (AM1.5G) offers 3.3 mA/cm² above the band gap of 2.77 eV, of which a film 500 nm thick on a mirror, with no reflection at its front, absorbs 3.2. With only the radiative loss of a perfect absorber with that gap, a film's efficiency would be 7.3%."]}, "run_times": {"this_property": ["HSE06 single point with band energies (16 atoms, 24 k-points, bands at 4 k-points): 34 s on 16 vCPUs (AMD EPYC).", "r²SCAN+rVV10 single point with independent-particle optics, 2 runs (16 atoms, 48 k-points): 53 s (1 k-point for the optics, 59 empty bands) and 12 min (106 empty bands) on 4 vCPUs (AMD EPYC).", "Together these used 59 vCPU-minutes."]}}